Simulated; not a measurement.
{"formula": "GaGeAsS", "space_group": "P3m1", "property": "band gap", "method": {"name": "HSE06, without phonons or spin–orbit coupling, but for the values that name the coupling", "program": "dft", "known_error": "In our tests on 150 semiconductors to which it gave 1 to 4 eV, HSE06 missed the measured gap by 0.3 eV on average, and was up to about 1 eV too narrow in ionic ones."}, "values": {"band_gap_eV": 1.53, "gap_type": "direct", "valence_top_at": "A", "conduction_bottom_at": "A", "least_direct_gap_eV": 1.53, "band_gap_with_spin_orbit_eV": 1.5}, "structure": {"cell": {"a": 3.701, "c": 7.781}, "sites": [["Ga", "1a", 0, 0, 0], ["Ge", "1a", 0, 0, 0.3117], ["As", "1b", "1/3", "2/3", 0.4587], ["S", "1c", "2/3", "1/3", 0.8719]], "relaxed_in": "r²SCAN+rVV10", "starting_structure": "a calculated one from the Alexandria database"}, "ground_state": {"method": "r²SCAN+rVV10", "program": "dft", "energy_above_hull_meV_per_atom": 42, "band_gap_eV": 1.15, "magnetic_order": "none"}, "notes_on_the_results": {"notes": ["The gap with spin–orbit coupling is HSE06's, less the 0.03 eV that the coupling takes from the gap in r²SCAN on this structure."]}, "run_times": {"this_property": ["HSE06 single point with band energies (4 atoms, 243 k-points, bands at 4 k-points): 24 s on 16 vCPUs (AMD EPYC).", "r²SCAN single point, 2 runs (4 atoms): 5 s (108 k-points) and 8 s (500 k-points) on 4 vCPUs (AMD EPYC).", "r²SCAN single point with band energies, 3 runs (4 atoms, 108 k-points): from 6 s (bands at 8 k-points) to 8 s (bands at 15 k-points) on 4 vCPUs (AMD EPYC), summing to 22 s.", "r²SCAN+SOC single point with band energies (4 atoms, 108 k-points, with a search for the band edges over many further k-points): 7 s on 16 vCPUs (AMD EPYC).", "Together these used 11 vCPU-minutes.", "Of these, the runs added for a study of the band edges with spin–orbit coupling (methods run: r²SCAN, r²SCAN+SOC) used 4.2 vCPU-minutes.", "A calculation may also rest on runs that weren't added for it."]}}